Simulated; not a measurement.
{"fragment": "Rh(CH3C(O)CHC(CH2)O)(acac)", "formula": "RhC10H13O4", "abbreviations": {"acac": "acetylacetonate, C5H7O2"}, "face": "Rh(111)", "about": "Part of a network of reactions for the thermal atomic layer deposition of Rh on itself. The slab was cut from the crystal at rev-vdW-DF2's lattice (a = 3.811 Å), and is 6.6 Å thick, with its lowest 50% of atoms held. In rev-vdW-DF2's tests of this slab with Cl, CO and an adatom, a finer k-mesh than the energies' moved an energy of adsorption by up to 0.01 eV (0.6%), a wider cell (where the site was the same) by 0.04 eV (2.1%), and more held layers by 0.06 eV (3.0%), where the percentages are of those energies' mean size. The clean slab has no moment in rev-vdW-DF2, but r²SCAN+rVV10 has a magnetic state that is 3 meV an atom lower, which isn't used.", "method": "Plane-wave PAW DFT. rev-vdW-DF2 made the structures and vibrations, from starts that learned potentials proposed, and r²SCAN+rVV10, optB88-vdW and RPBE are single points on those structures. optB88-vdW is close kin to rev-vdW-DF2, so their agreement shows little, and RPBE has no dispersion, so it binds large fragments too weakly. A star marks what is adsorbed. Each fragment is alone in its cell on a clean face, where a film that grows is crowded and rough. Energies are electronic, with no zero-point energy unless they say so. The slab is Rh100, with its lowest 50 atoms held, in a cell of 1.57 nm² by 25 Å, with a dipole correction. Its k-mesh is 2×2 shifted for structures and 3×3 for energies, which are extrapolated from a Gaussian smearing of 0.2 eV. Each energy had a search for lower electronic states. rev-vdW-DF2's also tested for a magnet, and the other methods have spin only where it found one. Free molecules and solids were relaxed in rev-vdW-DF2 too, in cells and meshes of their own, and each method has one cutoff for them and the slab. Atoms count as bonded within 1.22 times the sum of their covalent radii plus 0.1 Å, and hollows of different stacking aren't told apart. Wavenumbers are with the slab held still, so by the reduced mass the stretch of a bond to one of its atoms is too low, by up to about half where that atom is much the lighter.", "search": "The learned potential PET-MAD relaxed 64 starts, which were made by docking it at random sites. It then tried 32 changes to the lowest. Another learned potential relaxed 96 more starts. DFT relaxed 4 of the proposed structures.", "known_errors": ["Against 9 binding energies of H, O and small molecules on Ru, Rh and Ir, derived from measurements, the mean absolute error was 0.33 eV (29% of the mean size) in rev-vdW-DF2, 0.49 (43%) in r²SCAN+rVV10, 0.33 (29%) in optB88-vdW and 0.29 (25%) in RPBE. In rev-vdW-DF2, all of them were too strong. RPBE's error is mostly that of NH₃ and two alkanes, which it binds too weakly or not at all. In rev-vdW-DF2, 7 differences between them of over 0.2 eV (0.61 on average) were 25% off, and 100% had the right sign. So rev-vdW-DF2 missed our pass mark (0.2 eV and 25%, with differences under 50% off and 85% right in sign). Trends between faces are barely tested. No measured case had a halogen, a precursor or a large ligand, or was on Mo or a compound.", "In all 26 whole reactions that were checked against tabulated enthalpies (of metal halides, carbonyls and RuO₄), all four methods put the way from the gaseous precursor to the film too far uphill, by a mean 1.6 to 1.9 eV a molecule (47% to 57% of the mean size). Their spread doesn't show this error, and how it's shared among the steps is unknown.", "A random 75 early fragments were searched again, about three times as hard and from another seed. In rev-vdW-DF2 that found a state over 0.1 eV lower (3% of a mean formation energy) in 6 of them, by at most 0.8 eV. The larger ones among them had had about 50 to 65 starts on PET-MAD, where later ones have 112."], "first_starts_that_became_something_else_on_PET-MAD": {"RhH(CH3C(O)CHC(CH2)O)(CH3C(O)CC(CH3)O)*": 2, "RhH(CH3C(O)CC(CH2)O)(acac)*": 2, "Rh(CH3C(O)CC(CH2)O)(acac)* + H*": 1, "RhH(CH3C(O)CHC(C)O)(acac)* + H*": 1, "others": 1}, "formation_energy_eV": {"reaction": "Rh(solid) + 10 CH4(g) + 4 H2O(g) → Rh(CH3C(O)CHC(CH2)O)(acac)* + 17.5 H2(g)", "rev-vdW-DF2": 8.95, "r²SCAN+rVV10": 9.51, "optB88-vdW": 8.58, "RPBE": 14.21, "range": "5.63 eV, 55% of their mean size (0.93 eV without RPBE)", "signs": "agree"}, "in_rev-vdW-DF2": {"bonded": "Rh to 3 Rh; C to 1 Rh (×6); O to 1 Rh (×3)", "bonds_to_the_slab_Å": {"Rh1–Rh(s)": [2.68, 2.69, 3.12], "C2–Rh(s)": [2.12], "C5–Rh(s)": [2.54], "O6–Rh(s)": [2.23], "C7–Rh(s)": [2.23], "C19–Rh(s)": [2.29], "O20–Rh(s)": [2.24], "C21–Rh(s)": [2.18], "C23–Rh(s)": [2.15], "O28–Rh(s)": [2.17]}, "own_bonds_Å": {"C2–C5": 1.46, "Rh1–O6": 2.03, "C5–O6": 1.33, "C5–C7": 1.44, "C7–C9": 1.45, "C9–C10": 1.5, "Rh1–O14": 2.0, "C9–O14": 1.28, "C15–C19": 1.51, "Rh1–O20": 2.07, "C19–O20": 1.36, "C19–C21": 1.44, "C21–C23": 1.47, "C23–C24": 1.52, "Rh1–O28": 2.06, "C23–O28": 1.39}, "bader_charge_e": -0.7, "bader_charges_e": {"Rh1": 0.85, "C2": -0.1, "C5": 0.59, "O6": -1.03, "C7": -0.1, "C9": 0.77, "C10": 0.01, "O14": -1.06, "C15": 0.03, "C19": 0.53, "O20": -1.0, "C21": -0.09, "C23": 0.45, "C24": 0.03, "O28": -0.97}, "work_function_eV": {"clean": 5.42, "with_it": 4.36}, "d_band_centre_of_the_bonded_atoms_when_clean_eV": -1.77, "largest_move_of_a_slab_atom_Å": 0.19, "wavenumbers_cm-1": "58 77 85 95 111 126 143 150 159 182 187 201 222 224 236 237 255 261 273 284 294 315 360 381 394 413 429 442 473 526 537 556 605 612 649 666 704 797 805 829 862 883 924 934 936 982 988 993 998 1000 1017 1057 1151 1151 1190 1222 1256 1305 1338 1340 1343 1378 1391 1398 1400 1409 1413 1418 1421 1427 1456 2896 2898 2925 2947 2979 2983 2998 3021 3023 3035 3036 3041 3059", "poses_and_their_eV_above_it_on_the_structures_mesh": [["Rh to 3 Rh; C to 1 Rh (×6); O to 1 Rh (×3)", 0.0], ["Rh to 2 Rh; C to 1 Rh (×4); O to 1 Rh (×2)", 0.02], ["Rh to 2 Rh; C to 1 Rh (×5); O to 1 Rh (×2)", 0.05], ["Rh to 1 Rh; C to 1 Rh (×3); O to 1 Rh (×2)", 0.06]], "structure_Å": "Rh1 0.00 0.00 2.26; C2 -4.24 0.83 2.21; H3 -4.13 1.85 2.59; H4 -5.11 0.30 2.62; C5 -3.00 0.07 2.24; O6 -1.88 0.77 2.21; C7 -3.01 -1.37 2.37; H8 -3.98 -1.80 2.63; C9 -1.89 -2.16 2.84; C10 -2.16 -3.52 3.40; H11 -2.29 -3.43 4.50; H12 -3.08 -3.96 2.98; H13 -1.31 -4.19 3.21; O14 -0.67 -1.77 2.92; C15 4.20 -0.47 2.97; H16 4.41 -1.46 2.53; H17 3.92 -0.63 4.02; H18 5.10 0.14 2.91; C19 3.03 0.19 2.27; O20 1.96 -0.65 2.19; C21 3.00 1.62 2.20; H22 3.87 2.11 2.64; C23 1.84 2.53 2.07; C24 1.77 3.67 3.07; H25 0.95 4.36 2.81; H26 2.71 4.23 3.10; H27 1.56 3.26 4.08; O28 0.60 1.93 1.89; Rh(s) -0.47 -1.34 -0.02; Rh(s) -1.87 1.05 0.00; Rh(s) 0.81 1.05 -0.08; Rh(s) -4.56 1.02 0.12; Rh(s) -3.18 -1.36 0.15; Rh(s) 3.56 0.99 0.19; Rh(s) 2.19 -1.34 0.07; Rh(s) 2.20 3.34 0.12"}, "run_times": ["a search for a fragment's poses with the learned potential PET-MAD (128 atoms): 580 s on 16 vCPUs (AMD EPYC).", "relaxations with a learned potential, and not DFT (128 atoms): 41 s on one shared H100.", "rev-vdW-DF2 relaxation of a slab, 5 runs (100 to 128 atoms): 59 to 660 s each on 16 vCPUs (AMD EPYC).", "rev-vdW-DF2 single point on a slab, with a search for lower electronic states, 4 runs (100 to 128 atoms): 37 to 1,059 s each on 16 vCPUs (AMD EPYC).", "r²SCAN+rVV10 single point on a slab, with a search for lower electronic states, 2 runs (100 to 128 atoms): 352 to 391 s each on 16 vCPUs (AMD EPYC).", "optB88-vdW single point on a slab, with a search for lower electronic states, 2 runs (100 to 128 atoms): 75 to 117 s each on 16 vCPUs (AMD EPYC).", "RPBE single point on a slab, with a search for lower electronic states, 2 runs (100 to 128 atoms): 57 to 78 s each on 16 vCPUs (AMD EPYC).", "rev-vdW-DF2 force constants of an adsorbate by finite differences in the DFT code, 5 runs (128 atoms): 883 to 1,645 s each on 16 vCPUs (AMD EPYC)."]}